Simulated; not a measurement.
{"formula": "GaAlN2", "space_group": "P3m1", "property": "point defect", "of": {"defect": "N on Ga's site"}, "method": {"name": "r²SCAN supercell at one k-point, searched from several starting structures in PBEsol, corrected for its size, and set against HSE06's band edges", "program": "VASP 6.6.1, with our DFT code for the band edges and the permittivity, and pydefect 0.10.1 for the correction", "known_error": "This sort of defect wasn't checked systematically, but donors' levels deeper than 0.1 eV were 0.4 eV from measured ones on average, and anion vacancies' 0.6 eV; formation energies were 0.5 eV off for Schottky and Frenkel pairs, nearly all in halides, and a like calculation of neutral oxygen vacancies was 0.8 eV off."}, "notes": ["Charges from +2 to −2 were calculated, in a supercell of 64 atoms whose images lie 9.8 Å apart. There, at one mean-value k-point, away from Γ, VASP relaxed 17 defect structures with PBEsol, and then, with r²SCAN, the best at each charge that the defect held. A relaxation stops, often at its first step in the second functional, once it is predicted to gain under 4 meV more in the first or 8 meV in the second, and that gain is counted. One that runs out of steps may have up to 50 meV left. The size correction (after Kumagai and Oba) uses a static permittivity of 8.6 to 9.7 by axis.", "N₂ is taken as no richer than at 1000 K and 1 bar, and all else is at 0 K.", "The remaining notes are on the crystal's structure and ground state.", "The gap in r²SCAN is typically 20 to 30% too narrow, by our tests."], "caution": "Some of these results are doubtful; see the notes after them.", "structure": {"cell": {"a": 3.143, "c": 5.093}, "sites": [["Ga", "1a", 0, 0, 0], ["Al", "1b", "1/3", "2/3", 0.498], ["N", "1a", 0, 0, 0.3851], ["N", "1b", "1/3", "2/3", 0.8698]], "relaxed_in": "r²SCAN", "starting_structure": "a calculated one from the Materials Project"}, "values": {"host_band_gap_eV": 4.21, "stable_charges": null, "transition_levels": [{"charges": "+2/+1", "above_valence_band_eV": 0.72, "below_conduction_band_eV": 3.49}, {"charges": "+1/0", "above_valence_band_eV": 2.1, "below_conduction_band_eV": 2.11}, {"charges": "0/-1", "above_valence_band_eV": 2.77, "below_conduction_band_eV": 1.45}, {"charges": "-1/-2", "above_valence_band_eV": null, "below_conduction_band_eV": null}], "formation_energy_with_fermi_level_at_valence_band_top_eV": {"+2": 5.96, "+1": 6.68, "0": 8.78, "-1": 11.55, "-2": 15.57}, "formation_energy_with_fermi_level_in_mid_gap_eV": 8.78, "growth_for_these_energies": {"favours_the_defect": "most", "chemical_potentials_from_elements_at_0_K_eV": {"N": -1.03, "Ga": -0.28}, "in_equilibrium_with": ["the phases into which the crystal would decompose, in its place", "N₂ gas at 1000 K and 1 bar", "solid AlN from the Materials Project"]}, "opposite_growth": {"chemical_potentials_from_elements_at_0_K_eV": {"N": -1.31, "Ga": 0.0}, "in_equilibrium_with": ["the phases into which the crystal would decompose, in its place", "elemental Ga", "solid AlN from the Materials Project"], "adds_to_formation_energy_eV": 0.55}, "unpaired_electrons": {"+2": 0, "+1": 1, "0": 0, "-1": 1, "-2": 0}, "capture_of_a_carrier": {"charge_before": 1, "captures": "electron", "zero_phonon_line_eV": 2.11, "relaxation_energy_eV": 0.75, "mean_phonon_energy_meV": 63, "huang_rhys_factor": 12.0, "classical_barrier_to_nonradiative_capture_eV": 0.61, "emission_peak_if_radiative_eV": 1.36, "emission_width_at_300_K_eV": 0.56}}, "ground_state": {"method": "r²SCAN", "program": "our DFT code", "energy_above_hull_meV_per_atom": 8, "magnetic_order": "none"}, "notes_on_the_results": {"notes": ["Aligned by the mean electrostatic potential, HSE06's valence-band top lies 0.61 eV below r²SCAN's, and its conduction-band bottom 0.21 eV above r²SCAN's, whose gap is 3.39 eV with the supercell's settings. Unless it is said below, a deep level stays put while those edges move, so its depth changes by that edge's shift.", "At a charge of +2, it has 4 N at 1.52 to 1.62 Å, where Ga had 4 N at 1.93 to 1.96 Å. At a charge of +1, with one unpaired electron and 76% of the atoms' spin on two N, it has 3 N at 1.46 to 1.49 Å, where Ga had 4 N at 1.93 to 1.96 Å (of which 1 N is now 2.45 Å away), and lies 0.3 Å off the site. At a charge of 0, it has 3 N at 1.53 Å, where Ga had 4 N at 1.93 to 1.96 Å (of which 1 N is now 2.70 Å away), and lies 0.3 Å off the site. At a charge of −1, with one unpaired electron and 68% of the atoms' spin on one N, it has 2 N at 1.46 Å, where Ga had 4 N at 1.93 to 1.96 Å (of which 2 N are now 2.59 to 2.89 Å away), and lies 0.9 Å off the site. At a charge of −2, it has 2 N at 1.57 Å, where Ga had 4 N at 1.93 to 1.96 Å (of which 2 N are now 2.63 to 2.94 Å away), and lies 0.9 Å off the site.", "These energies put the crystal 8 meV per atom above its competing phases of other formulas, which is within the functional's error, so it is taken as level with them, which narrows the chemical potentials' range or fixes them.", "At a charge of +1 the defect can capture an electron from the conduction-band bottom, which frees 2.11 eV. The atoms then move, by 2.0 amu^½ Å in mass-weighted distance, and give 0.75 eV to phonons, so the emission peaks at 1.36 eV. Of that relaxation, 0.21 eV is the correction for the cell's size, mostly for the ions' polarisation beyond it. The motion and its forces are only those within the cell. By the forces that set off that motion, the phonons' mean energy is 63 meV, and so the Huang–Rhys factor is 12. That makes the band 0.51 eV wide at half its height in the cold, and 0.56 eV at 300 K. The two states' parabolas cross 0.61 eV up, which is the classical barrier to capture without light. Any error in HSE06's gap passes into these energies. Stiff modes rule the phonons' mean energy, so the Huang–Rhys factor is a lower bound. In our tests in GaN, this method's emission peaks were 0.15 to 0.9 eV too low.", "A separate search, for the crystal's doping limits, found this defect lower, with a formation energy at the valence-band top of 18.90 eV at a charge of −3 and 23.82 eV at −4. So which charges are stable isn't settled, nor is any level or energy that this undercuts.", "These numbers aren't settled, and are only for information. The charges that came out stable are +2, +1, 0, −1 and −2. Counted from the valence-band top, the runs put the level (−1/−2) at 4.02 eV.", "Only the nearest neighbours are listed, so longer bonds may be left out. HSE06 often makes so wide a gap too narrow, by a few tenths of an eV or, in the widest, by over 2 eV, so levels may lie further from one edge or both than is given, and one just inside the true gap may be missed. The edges' error also passes into the formation energies of charged states, and of those with a shallow or localised carrier."]}, "run_times": {"this_property": ["Our DFT code, r²SCAN single point (4 atoms, 243 k-points): 3 s on 4 vCPUs (AMD EPYC 9R45).", "Our DFT code, HSE06 single point (4 atoms, 144 k-points): 5 s on 16 vCPUs (AMD EPYC).", "Our DFT code, r²SCAN single point with band energies (4 atoms, 450 k-points, bands at 4 k-points): 4 s on 4 vCPUs (AMD EPYC).", "Our DFT code, r²SCAN DFPT Γ-point phonons, permittivity and Born charges with their ground state (4 atoms, 243 k-points, further k-points of its own for the field's response): 25 s on 4 vCPUs (Intel Xeon Platinum 8259CL).", "pydefect, finite-size charge corrections, 17 runs: 2 to 3 s each on 4 vCPUs, summing to 36 s.", "Its runs, timed or not, include those on the perfect crystal, and any on an element, but not those behind its hull of competing phases."]}}